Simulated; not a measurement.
{"formula": "C16H14N2OS2", "space_group": "C2", "property": "band gap", "method": {"name": "HSE06, without phonons or spin–orbit coupling, but for the values that name the coupling", "program": "dft", "known_error": ""}, "notes": ["HSE06's band edges were sought on its k-mesh, at points where the ground state's bands lie at or near their edges, and where its own levels pointed to a narrower gap. So a place that symmetry doesn't fix is usually taken from those bands, and is only rough.", "Coordinates of k are in the reciprocal axes of the conventional cell."], "values": {"band_gap_eV": 2.72, "gap_type": "indirect, but nearly direct", "valence_top_at": "zone-boundary point k = (0, 0, 0.5)", "conduction_bottom_at": "zone-boundary point k = (1, 0, −0.5)", "least_direct_gap_eV": 2.75, "least_direct_gap_at": "near k = (0.72, 0, −0.44)", "band_gap_with_spin_orbit_eV": 2.72}, "structure": {"cell": {"a": 15.82, "b": 10.487, "c": 9.698, "beta": 107.09}, "sites": [["C", "4c", -0.0101, 0, 0.2863], ["C", "4c", 0.0331, 0.4237, 0.6988], ["C", "4c", 0.0515, 0.9189, 0.233], ["C", "4c", 0.0678, 0.7915, 0.2756], ["C", "4c", 0.1021, 0.3365, 0.7593], ["C", "4c", 0.0948, 0.9696, 0.1386], ["C", "4c", 0.1251, 0.7175, 0.226], ["C", "4c", 0.1275, 0.2591, 0.6583], ["C", "4c", 0.1385, 0.3342, 0.9075], ["C", "4c", 0.1537, 0.8975, 0.0906], ["C", "4c", 0.1695, 0.7699, 0.1342], ["C", "4c", 0.1891, 0.6014, 0.6261], ["C", "4c", 0.2099, 0.2602, -0.0107], ["C", "4c", 0.2321, 0.6906, 0.0858], ["C", "4c", 0.2273, 0.3969, 0.3776], ["C", "4c", 0.2311, 0.2554, 0.1383], ["H", "4c", 0.0616, 0.0413, 0.8039], ["H", "4c", 0.0259, 0.0791, 0.3511], ["H", "4c", 0.0343, 0.7496, 0.3474], ["H", "4c", 0.0427, 0.9458, 0.6479], ["H", "4c", 0.0819, 0.0677, 0.1032], ["H", "4c", 0.1087, 0.3984, 0.9678], ["H", "4c", 0.1365, 0.6187, 0.2582], ["H", "4c", 0.1249, 0.5793, 0.5507], ["H", "4c", 0.1869, 0.9403, 0.0187], ["H", "4c", 0.2295, 0.6517, 0.5702], ["H", "4c", 0.1801, 0.4465, 0.4203], ["H", "4c", 0.2333, 0.9651, 0.6615], ["H", "4c", 0.2229, 0.5144, 0.6741], ["H", "4c", 0.232, 0.8352, 0.5391], ["O", "4c", 0.2401, 0.5756, 0.106], ["N", "4c", 0.0228, 0.4962, 0.3507], ["N", "4c", 0.1464, 0.1981, 0.5721], ["S", "4c", 0.166, 0.6962, 0.7661], ["S", "4c", 0.1573, 0.3095, 0.2265]], "relaxed_in": "r²SCAN+rVV10", "starting_structure": "a measured one from the Crystallography Open Database"}, "ground_state": {"method": "r²SCAN+rVV10", "program": "dft", "energy_above_hull_meV_per_atom": 270, "band_gap_eV": 2.07, "magnetic_order": "none"}, "notes_on_the_results": {"notes": ["Spin–orbit coupling doesn't change the gap in r²SCAN on this structure, and so is taken not to change HSE06's.", "The remaining notes are on the crystal's structure and ground state.", "Its volume ends 7% smaller than in the measured structure from which it began. The calculation leaves out thermal and zero-point expansion."]}, "run_times": {"this_property": ["HSE06 single point with band energies (70 atoms, 18 k-points, bands at 6 k-points): 1.8 min on 32 vCPUs (Intel Xeon).", "r²SCAN single point, 2 runs (70 atoms): 16 s (18 k-points) and 46 s (60 k-points) on 16 vCPUs (Intel Xeon).", "r²SCAN single point with band energies, 3 runs (70 atoms, 18 k-points): from 39 s (bands at 15 k-points) to 72 s (bands at 47 k-points) on 16 vCPUs (Intel Xeon), summing to 3.0 min.", "r²SCAN+SOC single point with band energies (70 atoms, 18 k-points, with a search for the band edges over many further k-points): 1.9 min on 16 vCPUs (AMD EPYC).", "Together these used 2.5 vCPU-hours.", "Of these, the runs added for a study of the band edges with spin–orbit coupling (methods run: r²SCAN, r²SCAN+SOC) used 94 vCPU-minutes.", "A calculation may also rest on runs that weren't added for it."]}}